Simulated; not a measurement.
{"material": "amorphous Ti₀.₇Si₀.₃O₂ on monolayer MoS₂", "family": "amorphous insulators on monolayer channels", "design": {"channel": "MoS2", "host": "Ti", "guest": "Si", "share": 0.3, "nitrogen": 0}, "what": "one cell of amorphous Ti₀.₇Si₀.₃O₂", "formula": "Ti25O72Si11", "method": "Quenched from the melt with the learned potential PET-MAD, which also gave the vibrations, and relaxed with its cell in r²SCAN (our DFT code). The gap with vibrations is from one snapshot, so its difference from the gap at rest is noisy. A gap is at Γ. It passes over one filled level for every 20 anions, and up to as many empty ones that are spread over fewer than ten atoms. The number of empty levels that are passed over is 3 in r²SCAN, 2 in HSE06, and in dielectric-dependent PBE0 2 at rest and 2 in the snapshot. So those four gaps may not all end on the same level. With 2 empty levels passed over in each, and the same filled ones, the gaps would be 3.63, 4.87, 6.01 and 5.73 eV. Our DFT code is version 0.2.0, and VASP is version 6.6.1, in our patched build r10. PET-MAD gives forces in two ways, as the gradient of its energy and by a quicker direct prediction, which needn't agree with it. This cell was quenched with the gradient, and the glasses in the method's own check against measurements with the direct forces. The optical permittivity is from r²SCAN in VASP.", "check_against_measurements": {"summary": "This method failed its check, against 20 barriers for holes by photoemission on MoS₂ and WS₂ of one or more layers. A change of insulator was 1.31 eV off (root mean square), where 0.5 was allowed and predicting no change gives 1.28. The values were 1.0 eV off, and the worst, one each of TiO₂ and ZnO, 2.5 eV. Three changes of channel on silica were 0.95 eV off, against 0.57. Six conduction edges by internal photoemission were from 0.4 eV too low to 1.4 eV too high. These figures are from before hydrogen was tethered to the anions in the melt. The channel's gap, which the barrier for electrons subtracts, is unchecked, as are the density, the permittivity and the bonds.", "properties": {}}, "caveats": ["By our own rule, a cell is partly crystallised if its cations' strongest Bragg peak is over half a perfect crystal's. Glassy ones have 0.15 to 0.4 of it, and some lie between.", "The hybrid's gaps of these glasses can miss those of real films by about 2 eV either way. Silica's is 9.9 eV against a measured 8.9 (Afanas'ev and Stesmans, 2000)."], "quench_ps": 14.4, "partly_crystallised": false, "density_g_cm3": 2.746, "optical_permittivity_zz": 3.483, "gap_ev": {"r2scan": 3.702, "hse06": 4.869, "dielectric_dependent_pbe0": 6.011, "dielectric_dependent_pbe0_with_vibrations": 5.731}, "cations": {"Si": {"anions_around": 4.0, "median_bond_angstrom": 1.618}, "Ti": {"anions_around": 4.92, "median_bond_angstrom": 1.855}}, "largest_force_left_ev_angstrom": 0.046, "structure_from_learned_potential": {"lattice_angstrom": [[11.871, 0.0, 0.0], [0.0, 11.871, 0.0], [0.0, 0.0, 11.871]], "sites_fractional": [["Ti", 0.5789, 0.3123, 0.7689], ["Si", 0.9379, 0.7291, 0.2878], ["Ti", 0.4286, 0.2849, 0.0187], ["O", 0.6702, 0.9829, 0.9182], ["Si", 0.0595, 0.3568, 0.8019], ["O", 0.6863, 0.9445, 0.1644], ["Si", 0.5705, 0.6541, 0.0766], ["O", 0.9967, 0.9499, 0.5438], ["O", 0.7024, 0.4039, 0.7487], ["O", 0.5183, 0.5853, 0.9732], ["O", 0.6059, 0.5753, 0.1818], ["Ti", 0.6152, 0.3011, 0.4801], ["O", 0.2745, 0.5651, 0.2311], ["O", 0.5487, 0.55, 0.7595], ["O", 0.9168, 0.6205, 0.3706], ["O", 0.0371, 0.2082, 0.2091], ["O", 0.3435, 0.3868, 0.0964], ["O", 0.5156, 0.0407, 0.295], ["Si", 0.3647, 0.7972, 0.1684], ["Ti", 0.1652, 0.3919, 0.427], ["Si", 0.0514, 0.0677, 0.5012], ["Ti", 0.9163, 0.327, 0.5568], ["O", 0.2193, 0.3289, 0.2953], ["O", 0.7447, 0.618, 0.6533], ["Ti", 0.4632, 0.1024, 0.4194], ["O", 0.4419, 0.7356, 0.8125], ["O", 0.4733, 0.1744, 0.1108], ["Si", 0.6882, 0.5407, 0.7549], ["Ti", 0.3882, 0.287, 0.5781], ["O", 0.1018, 0.0725, 0.3755], ["O", 0.8306, 0.2226, 0.3211], ["O", 0.9433, 0.1543, 0.516], ["O", 0.3391, 0.5458, 0.8597], ["O", 0.5121, 0.9435, 0.7364], ["O", 0.33, 0.1247, 0.3374], ["Ti", 0.5965, 0.538, 0.3316], ["O", 0.8722, 0.3725, 0.1281], ["Ti", 0.8261, 0.6069, 0.4975], ["O", 0.7845, 0.9899, 0.3903], ["Ti", 0.7158, 0.8858, 0.0285], ["Ti", 0.8306, 0.6865, 0.9426], ["O", 0.6267, 0.1684, 0.7568], ["O", 0.014, 0.3477, 0.4219], ["O", 0.7595, 0.9456, 0.6913], ["O", 0.8527, 0.8379, 0.0019], ["Ti", 0.178, 0.1638, 0.2724], ["Ti", 0.2891, 0.0245, 0.6319], ["O", 0.6936, 0.6074, 0.4233], ["O", 0.3209, 0.2161, 0.9405], ["O", 0.2877, 0.0845, 0.7701], ["O", 0.5341, 0.3299, 0.9139], ["Ti", 0.1963, 0.5965, 0.8283], ["O", 0.2572, 0.876, 0.6484], ["O", 0.0005, 0.8205, 0.369], ["O", 0.5859, 0.8264, 0.3755], ["O", 0.16, 0.0879, 0.5824], ["O", 0.8121, 0.7802, 0.2633], ["O", 0.3107, 0.7259, 0.4974], ["O", 0.5077, 0.7736, 0.5942], ["O", 0.1989, 0.5375, 0.4344], ["O", 0.4786, 0.7445, 0.1164], ["Ti", 0.3152, 0.6206, 0.3703], ["O", 0.6298, 0.1459, 0.4563], ["O", 0.1503, 0.5265, 0.0395], ["Ti", 0.9467, 0.3134, 0.2524], ["Ti", 0.7101, 0.8886, 0.3041], ["Ti", 0.455, 0.8182, 0.4551], ["O", 0.3757, 0.9293, 0.1461], ["O", 0.0015, 0.3599, 0.9262], ["O", 0.2302, 0.6611, 0.6972], ["O", 0.5386, 0.3491, 0.6103], ["O", 0.2406, 0.1114, 0.1516], ["O", 0.1073, 0.4832, 0.7822], ["Si", 0.9919, 0.8217, 0.5038], ["Ti", 0.9791, 0.4487, 0.0507], ["Ti", 0.2215, 0.4442, 0.1639], ["O", 0.8736, 0.7625, 0.5509], ["O", 0.6784, 0.7273, 0.0285], ["O", 0.0948, 0.7511, 0.5557], ["O", 0.2513, 0.7502, 0.1086], ["O", 0.3639, 0.7668, 0.3043], ["O", 0.4623, 0.2706, 0.4351], ["O", 0.9762, 0.3245, 0.6968], ["O", 0.7699, 0.2765, 0.5363], ["O", 0.0579, 0.4271, 0.1922], ["O", 0.3935, 0.1354, 0.5781], ["Ti", 0.3935, 0.0722, 0.1935], ["Si", 0.223, 0.7536, 0.6002], ["Si", 0.5215, 0.8064, 0.7258], ["Ti", 0.6471, 0.0144, 0.7719], ["O", 0.8781, 0.4737, 0.5431], ["O", 0.7451, 0.5802, 0.8722], ["O", 0.247, 0.333, 0.54], ["O", 0.409, 0.9567, 0.4851], ["O", 0.8775, 0.7502, 0.8043], ["O", 0.1614, 0.2666, 0.7961], ["Ti", 0.1228, 0.6803, 0.0651], ["Si", 0.4613, 0.6042, 0.851], ["O", 0.4534, 0.5616, 0.3887], ["O", 0.6484, 0.7763, 0.7691], ["Si", 0.2858, 0.2153, 0.8107], ["O", 0.9307, 0.5934, 0.0103], ["Ti", 0.7958, 0.1371, 0.4358], ["Ti", 0.7849, 0.7876, 0.696], ["O", 0.3822, 0.2875, 0.7405], ["O", 0.6371, 0.3958, 0.3623], ["O", 0.0194, 0.7089, 0.1811], ["O", 0.1269, 0.7067, 0.9152]]}, "structure_after_r2scan": {"lattice_angstrom": [[11.344, 0.159, 0.241], [0.159, 11.94, 0.227], [0.241, 0.227, 11.878]], "sites_fractional": [["Ti", 0.5785, 0.3102, 0.7614], ["Si", 0.9354, 0.7372, 0.2832], ["Ti", 0.4361, 0.2898, 0.0212], ["O", 0.6626, 0.9803, 0.9029], ["Si", 0.0487, 0.356, 0.8119], ["O", 0.6939, 0.9576, 0.1483], ["Si", 0.5751, 0.6494, 0.0739], ["O", 0.9977, 0.9459, 0.5347], ["O", 0.7062, 0.4046, 0.7383], ["O", 0.5186, 0.5843, 0.9752], ["O", 0.6314, 0.5684, 0.1705], ["Ti", 0.6179, 0.3019, 0.4772], ["O", 0.2455, 0.5961, 0.2063], ["O", 0.544, 0.5509, 0.7594], ["O", 0.9119, 0.6243, 0.3618], ["O", 0.0465, 0.2104, 0.2069], ["O", 0.3547, 0.3961, 0.1023], ["O", 0.5457, 0.0359, 0.3073], ["Si", 0.3709, 0.8117, 0.17], ["Ti", 0.1633, 0.39, 0.4216], ["Si", 0.0625, 0.0644, 0.5128], ["Ti", 0.9126, 0.3257, 0.5661], ["O", 0.2266, 0.329, 0.2933], ["O", 0.7391, 0.6256, 0.6482], ["Ti", 0.4713, 0.0996, 0.4289], ["O", 0.4282, 0.733, 0.818], ["O", 0.4977, 0.1815, 0.1129], ["Si", 0.6889, 0.5397, 0.7506], ["Ti", 0.3845, 0.2838, 0.581], ["O", 0.1168, 0.0806, 0.3861], ["O", 0.833, 0.2124, 0.336], ["O", 0.9495, 0.1516, 0.5343], ["O", 0.3342, 0.5356, 0.8723], ["O", 0.4835, 0.9434, 0.7257], ["O", 0.3485, 0.1289, 0.3355], ["Ti", 0.5994, 0.5342, 0.32], ["O", 0.861, 0.3707, 0.1447], ["Ti", 0.8178, 0.6073, 0.4922], ["O", 0.7824, 0.9887, 0.3916], ["Ti", 0.7177, 0.8898, 0.0179], ["Ti", 0.8305, 0.6875, 0.9315], ["O", 0.6207, 0.164, 0.7469], ["O", 0.0096, 0.3424, 0.4234], ["O", 0.7513, 0.9511, 0.668], ["O", 0.8589, 0.8362, 0.984], ["Ti", 0.1898, 0.1657, 0.2713], ["Ti", 0.3054, 0.0113, 0.6534], ["O", 0.6781, 0.6031, 0.4233], ["O", 0.3239, 0.2207, 0.9507], ["O", 0.2903, 0.0819, 0.7862], ["O", 0.5402, 0.3327, 0.9084], ["Ti", 0.1859, 0.5891, 0.8422], ["O", 0.2636, 0.862, 0.6538], ["O", 0.013, 0.8158, 0.3604], ["O", 0.5805, 0.82, 0.3669], ["O", 0.1691, 0.0715, 0.5976], ["O", 0.8088, 0.7984, 0.2622], ["O", 0.3126, 0.7112, 0.4982], ["O", 0.5063, 0.7689, 0.5959], ["O", 0.1875, 0.5381, 0.4184], ["O", 0.4739, 0.7248, 0.1318], ["Ti", 0.3014, 0.63, 0.3568], ["O", 0.6318, 0.1426, 0.4741], ["O", 0.1465, 0.518, 0.0322], ["Ti", 0.9443, 0.309, 0.2605], ["Ti", 0.6968, 0.9096, 0.2966], ["Ti", 0.4501, 0.8153, 0.4575], ["O", 0.4236, 0.9332, 0.1437], ["O", 0.9878, 0.353, 0.9386], ["O", 0.2265, 0.6504, 0.7054], ["O", 0.5346, 0.3563, 0.6034], ["O", 0.2628, 0.1036, 0.1561], ["O", 0.0895, 0.4845, 0.7936], ["Si", 0.9937, 0.82, 0.4951], ["Ti", 0.9706, 0.4474, 0.0572], ["Ti", 0.2175, 0.4545, 0.1593], ["O", 0.8662, 0.7646, 0.5362], ["O", 0.676, 0.7328, 0.0171], ["O", 0.0931, 0.7467, 0.5583], ["O", 0.2516, 0.794, 0.1039], ["O", 0.347, 0.7826, 0.3059], ["O", 0.4614, 0.2698, 0.4369], ["O", 0.9673, 0.3251, 0.7076], ["O", 0.7664, 0.2729, 0.547], ["O", 0.0524, 0.4302, 0.1999], ["O", 0.3992, 0.1314, 0.5862], ["Ti", 0.4232, 0.0738, 0.197], ["Si", 0.2237, 0.7442, 0.6068], ["Si", 0.5062, 0.8064, 0.7252], ["Ti", 0.6339, 0.0088, 0.7578], ["O", 0.8721, 0.4733, 0.5407], ["O", 0.7475, 0.5801, 0.8628], ["O", 0.2377, 0.3333, 0.5432], ["O", 0.4088, 0.956, 0.4892], ["O", 0.8808, 0.7509, 0.7862], ["O", 0.1596, 0.2682, 0.8053], ["Ti", 0.1466, 0.6853, 0.0817], ["Si", 0.4556, 0.6016, 0.8563], ["O", 0.4396, 0.556, 0.3553], ["O", 0.6401, 0.7909, 0.7694], ["Si", 0.2877, 0.2117, 0.8222], ["O", 0.9128, 0.5866, 0.0145], ["Ti", 0.8019, 0.1237, 0.4531], ["Ti", 0.7811, 0.7902, 0.6844], ["O", 0.3873, 0.2824, 0.7441], ["O", 0.6453, 0.393, 0.3534], ["O", 0.0159, 0.7136, 0.1701], ["O", 0.1321, 0.7052, 0.9305]]}, "run_times": ["r²SCAN and HSE06 on the channel in our DFT code, 2 runs (3 to 12 atoms): 8 to 30 s each on 16 vCPUs (AMD EPYC, Intel Xeon).", "melt and quench of the film with PET-MAD, 16 runs (132 atoms): 2,001 to 2,601 s each on 4 vCPUs (AMD EPYC).", "relaxation of the sheet on the film with PET-MAD and D3, 16 runs (168 atoms): 571 to 911 s each on 4 vCPUs (AMD EPYC).", "r²SCAN+rVV10 relaxation of the stack in our DFT code, 16 runs (168 atoms): 74 to 304 s each on 16 vCPUs (AMD EPYC, Intel Xeon).", "melt, quench and vibrations of the glass with PET-MAD, on its energy's gradient, 6 runs (108 atoms): 2,874 to 3,163 s each on 4 vCPUs (Intel Xeon).", "r²SCAN relaxation of the glass in our DFT code, 6 runs (108 atoms): 190 to 304 s each on 16 vCPUs (AMD EPYC).", "levels of the glass in our DFT code, once with HSE06 and twice with dielectric-dependent PBE0, 6 runs (108 atoms): 334 to 1,108 s each on 16 vCPUs (AMD EPYC, Intel Xeon)."]}